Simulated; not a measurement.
{"material": "amorphous SiO₂/largely crystalline HfO₂ with an oxide layer of 75% Ho and 25% U", "family": "dipole layers between amorphous silica and largely crystalline hafnia", "design": {"dopant": "U", "codopant": "Ho", "share": 75}, "added_cations_1e14_per_cm2": {"Ho": 5.44, "U": 1.81}, "method": "Learned potentials made this structure. NEP89 quenched the two films, and PET-MAD relaxed them, and then, with every mass set to 25 u, melted the middle of the stack at 5000 K, held it at 3200 K for 4.5 ps, cooled it to 1400 K in 9 ps and then to 100 K, and relaxed it. r²SCAN in our DFT code at 500 eV (PAW, Γ point, dipole correction) then relaxed it for up to 12 steps, towards 0.12 eV/Å. Atoms tagged 0 stayed where the potentials put them, and those tagged 2 moved as one body. The undoped stacks' and crystalline oxides' values were calculated beforehand in our DFT code, with the same PAW files. A threshold shift is the vacuum step of a blank, which is the same stack with a layer of HfO₂, less this stack's. The learned potential is poor for open 4f shells, so it melted Y in place of Ho, and only the DFT relaxation tells the two apart. There Ho is trivalent, with its 4f electrons held in the core, so their levels are left out of the gap.", "check_against_measurements": "This method missed its check: for six elements, differences between mean shifts were 0.32 V off, where 0.25 was allowed and predicting no change gives 0.44. That supports a large change's direction, and not its size. The other quantities are unchecked. No measured shift was compared for Ho. No measured shift was compared for U.", "limits": "There is no silicon channel, gate metal or fixed charge, and the layer was put at the interface by hand. The potentials have no explicit long-range electrostatics. PET-MAD's energies favour large dipoles more than r²SCAN's do, so it probably exaggerates differences between layers. The slab's free faces can set its gap. The melt's height is fixed by an assumed volume for each oxide, which the added thickness mostly repeats.", "note": "This is one small glass. Its step scatters from glass to glass by 0.6 to 1.2 V, depending on the layer, so only the mean of many is a prediction. A state's shares are as our DFT code divides it among the atoms, and another division would give other shares.", "caution": "Some of these results are doubtful; see the notes after them.", "zero_of_the_shifts": "The blank only adds HfO₂ to HfO₂, which should shift nothing, yet its vacuum step lies 0.26 ± 0.05 V from that of the stack with no layer, for an unknown cause. So the zero of these shifts is unsure by about that much, and those from the blank were mostly more negative than the measured ones. This layer's mean shift is negative from the blank and positive from the stack with no layer, so the calculation doesn't show which way it moves a threshold.", "threshold_shift_of_all_cells_V": {"mean": -0.225, "standard_error": 0.073, "cells": 126, "mean_from_the_stack_with_no_layer": 0.042}, "r2SCAN": {"vacuum_step_hafnia_less_silica_eV": -2.498, "slab_gap_eV": 0.881, "highest_filled_state_shares": {"O": 0.95, "Si": 0.03, "Hf": 0.0, "Ho": 0.01, "U": 0.0}, "lowest_empty_state_shares": {"O": 0.13, "Si": 0.0, "Hf": 0.01, "Ho": 0.0, "U": 0.86}, "threshold_shift_V": 1.109, "largest_force_left_eV_per_angstrom": 0.56, "dopants": {"Ho": {"effective_coordination_number": 5.56, "oxygen_bond_angstrom": 2.265, "share_of_its_oxygens_on_Si": 0.64, "share_of_its_oxygens_on_Hf": 0.32}, "U": {"effective_coordination_number": 6.03, "oxygen_bond_angstrom": 2.129, "share_of_its_oxygens_on_Si": 0.14, "share_of_its_oxygens_on_Hf": 0.79}}, "Si_O_Si_bridges": 41, "oxygens_on_one_Si": 15, "O_O_bonds": 0}, "structure_from_the_learned_potentials": {"cell_angstrom": [10.5, 10.5, 29.0], "elements": "O O O Si O O Si Si O O O O O O Si O O Si Si O O O Si O O Si Si Si Si O O O Si Si O O O O O O O O O Si O Si O O O O O O Si Si Si O Si O Si O Si O O Si O Si Si O O O O O O O Hf O O O Hf O O O Hf O O O O Hf Hf Hf O Hf Hf Hf O Hf Hf O Hf O Hf Hf O O O Hf Hf O O O O O Hf O O O Hf O O O Hf Hf O Hf O Hf Hf O O O O O O O O O Hf O O O O O O O Ho O O O O Ho O Ho O O O O U Ho O O Ho O O U Ho O O", "tags": "00101011101100111000011000001111010101111000110011001100011111110000110021212221121112122211212111211121221221111212221222212111111222112222121211111111111111111111111", "positions_angstrom": [[1.993, 1.491, 8.772], [4.124, 2.274, 7.375], [3.148, 6.935, 11.341], [9.264, 4.665, 5.851], [8.894, 8.899, 10.231], [5.684, 2.677, 5.344], [6.154, 10.268, 8.691], [0.814, 5.508, 11.318], [8.409, 0.601, 11.089], [8.797, 4.752, 7.405], [6.89, 8.465, 12.286], [1.158, 8.252, 9.982], [2.145, 7.383, 7.835], [10.11, 0.345, 8.527], [6.528, 5.48, 10.39], [9.663, 6.899, 18.198], [3.556, 3.366, 9.656], [0.971, 0.713, 7.764], [4.201, 2.12, 5.769], [4.209, 0.537, 5.407], [8.827, 8.846, 5.86], [0.782, 6.926, 12.213], [9.565, 10.397, 10.109], [0.707, 1.694, 6.482], [6.186, 9.282, 5.84], [2.077, 8.446, 6.602], [9.853, 7.606, 6.17], [4.667, 9.713, 6.228], [1.569, 0.288, 12.046], [5.005, 5.557, 10.803], [7.3, 4.582, 11.549], [6.633, 4.684, 8.977], [0.854, 7.152, 8.8], [8.714, 3.811, 11.309], [7.365, 2.613, 7.474], [0.81, 5.781, 9.711], [4.688, 10.034, 7.816], [2.152, 9.267, 12.194], [2.703, 8.24, 14.595], [6.565, 1.09, 16.332], [2.85, 1.252, 11.701], [10.065, 7.369, 7.796], [2.804, 2.816, 5.196], [7.881, 3.848, 8.392], [5.982, 1.16, 9.411], [7.866, 1.336, 12.461], [1.689, 9.894, 7.207], [1.978, 3.761, 7.473], [4.625, 4.872, 16.501], [7.377, 6.829, 10.269], [3.549, 8.567, 5.927], [7.71, 10.076, 7.864], [3.818, 5.413, 11.941], [3.128, 4.248, 16.238], [2.926, 2.761, 8.342], [8.186, 3.61, 5.177], [1.425, 3.113, 6.088], [6.237, 9.089, 9.798], [7.785, 1.737, 15.431], [8.138, 0.734, 14.051], [7.371, 8.398, 10.736], [8.839, 2.656, 12.407], [0.428, 0.196, 10.918], [1.89, 7.914, 11.397], [9.304, 6.249, 5.434], [7.235, 2.443, 5.852], [7.643, 9.903, 6.253], [7.726, 0.898, 5.561], [8.758, 3.407, 9.722], [10.001, 4.707, 11.715], [0.268, 4.088, 5.517], [0.856, 7.983, 5.619], [8.448, 4.947, 23.77], [9.629, 8.432, 20.193], [1.904, 3.194, 23.394], [9.877, 3.21, 18.172], [8.445, 1.447, 23.766], [0.432, 10.195, 22.009], [9.818, 8.444, 22.295], [4.261, 1.412, 20.188], [7.689, 8.563, 16.467], [0.43, 3.196, 22.007], [5.905, 8.379, 17.625], [6.969, 5.054, 19.987], [9.473, 4.992, 20.03], [3.155, 10.202, 21.811], [2.49, 9.386, 17.868], [1.904, 10.195, 23.396], [1.904, 6.693, 23.39], [7.155, 6.694, 23.398], [4.27, 3.769, 12.449], [2.996, 3.04, 19.585], [4.57, 8.447, 22.292], [3.286, 10.142, 19.651], [3.198, 8.447, 23.762], [8.482, 10.171, 19.761], [8.194, 6.702, 19.643], [4.383, 8.495, 20.229], [7.151, 3.194, 23.395], [1.997, 5.317, 15.776], [8.327, 3.258, 19.654], [8.244, 6.632, 15.986], [0.755, 1.446, 23.822], [4.952, 8.658, 15.889], [3.198, 4.944, 23.76], [9.818, 1.445, 22.295], [0.261, 1.392, 17.828], [6.007, 8.448, 23.823], [5.68, 3.194, 22.004], [4.934, 10.184, 18.211], [9.588, 1.48, 20.117], [1.784, 6.672, 18.231], [5.84, 1.547, 18.114], [3.157, 6.696, 21.806], [7.212, 8.611, 19.295], [5.683, 6.696, 22.008], [4.566, 1.444, 22.295], [0.757, 4.948, 23.82], [6.747, 6.203, 14.805], [8.406, 10.195, 21.811], [7.153, 10.195, 23.394], [9.816, 4.945, 22.295], [8.448, 8.445, 23.768], [5.614, 4.926, 18.419], [0.757, 8.442, 23.821], [3.216, 6.897, 19.717], [0.592, 8.394, 18.463], [4.686, 6.878, 18.317], [9.917, 5.306, 16.309], [3.618, 0.441, 14.607], [7.025, 3.355, 18.109], [8.405, 6.695, 21.812], [0.433, 6.694, 22.0], [6.006, 4.945, 23.819], [3.496, 3.223, 15.045], [1.858, 8.526, 20.034], [4.569, 4.945, 22.29], [6.004, 1.444, 23.821], [3.151, 3.19, 21.807], [3.197, 1.446, 23.77], [4.15, 4.967, 20.026], [8.402, 3.198, 21.81], [9.862, 10.094, 18.161], [5.684, 10.196, 22.002], [4.766, 2.078, 10.879], [9.134, 1.373, 16.306], [0.685, 8.538, 16.323], [2.121, 4.731, 11.956], [1.868, 1.336, 19.163], [9.412, 9.691, 15.565], [1.488, 4.536, 19.644], [5.52, 7.8, 13.872], [4.548, 3.063, 18.319], [1.319, 0.765, 16.32], [1.014, 0.941, 13.405], [4.381, 6.028, 13.385], [0.487, 5.006, 17.99], [2.38, 2.717, 13.276], [7.373, 3.206, 14.991], [6.328, 1.716, 12.403], [5.568, 4.235, 14.331], [2.239, 3.556, 17.492], [7.09, 6.359, 17.767], [2.885, 9.802, 15.85], [0.994, 6.935, 14.745], [9.401, 7.613, 14.685], [7.162, 1.205, 19.529]]}, "structure_after_r2SCAN": {"cell_angstrom": [10.5, 10.5, 29.0], "elements": "O O O Si O O Si Si O O O O O O Si O O Si Si O O O Si O O Si Si Si Si O O O Si Si O O O O O O O O O Si O Si O O O O O O Si Si Si O Si O Si O Si O O Si O Si Si O O O O O O O Hf O O O Hf O O O Hf O O O O Hf Hf Hf O Hf Hf Hf O Hf Hf O Hf O Hf Hf O O O Hf Hf O O O O O Hf O O O Hf O O O Hf Hf O Hf O Hf Hf O O O O O O O O O Hf O O O O O O O Ho O O O O Ho O Ho O O O O U Ho O O Ho O O U Ho O O", "tags": "00101011101100111000011000001111010101111000110011001100011111110000110021212221121112122211212111211121221221111212221222212111111222112222121211111111111111111111111", "positions_angstrom": [[1.993, 1.491, 8.772], [4.124, 2.274, 7.375], [3.202, 6.937, 11.046], [9.264, 4.665, 5.851], [8.902, 8.995, 10.231], [5.684, 2.677, 5.344], [6.145, 10.256, 8.672], [0.928, 5.667, 11.343], [8.379, 0.801, 10.91], [8.797, 4.752, 7.405], [6.908, 8.594, 12.157], [1.107, 8.353, 9.868], [2.145, 7.383, 7.835], [10.11, 0.345, 8.527], [6.61, 5.556, 10.32], [10.471, 7.578, 17.678], [3.593, 3.387, 9.629], [0.971, 0.713, 7.764], [4.201, 2.12, 5.769], [4.209, 0.537, 5.407], [8.827, 8.846, 5.86], [0.997, 7.157, 12.11], [9.555, 10.477, 10.076], [0.707, 1.694, 6.482], [6.186, 9.282, 5.84], [2.077, 8.446, 6.602], [9.853, 7.606, 6.17], [4.667, 9.713, 6.228], [1.662, 0.328, 11.927], [5.103, 5.649, 10.708], [7.403, 4.744, 11.566], [6.637, 4.666, 8.977], [0.854, 7.152, 8.8], [8.862, 4.044, 11.257], [7.365, 2.613, 7.474], [0.878, 5.817, 9.726], [4.688, 10.034, 7.816], [2.496, 9.445, 11.717], [3.31, 8.6, 14.071], [7.522, 1.344, 16.298], [2.662, 1.559, 11.667], [10.065, 7.369, 7.796], [2.804, 2.816, 5.196], [7.881, 3.848, 8.392], [5.958, 1.109, 9.47], [7.991, 1.61, 12.265], [1.689, 9.894, 7.207], [1.978, 3.761, 7.473], [5.131, 5.654, 16.061], [7.506, 6.865, 10.183], [3.549, 8.567, 5.927], [7.71, 10.076, 7.864], [3.869, 5.48, 11.789], [3.787, 4.799, 15.806], [2.926, 2.761, 8.342], [8.186, 3.61, 5.177], [1.425, 3.113, 6.088], [6.225, 9.008, 9.69], [8.389, 2.125, 15.136], [8.393, 1.004, 13.792], [7.402, 8.433, 10.635], [9.1, 2.819, 12.241], [0.34, 0.248, 11.039], [2.064, 8.037, 11.126], [9.304, 6.249, 5.434], [7.235, 2.443, 5.852], [7.643, 9.903, 6.253], [7.726, 0.898, 5.561], [8.831, 3.562, 9.707], [10.034, 5.029, 11.735], [0.268, 4.088, 5.517], [0.856, 7.983, 5.619], [9.223, 5.66, 23.133], [10.377, 9.202, 19.567], [2.679, 3.907, 22.757], [10.637, 3.914, 17.543], [9.22, 2.16, 23.129], [1.207, 10.908, 21.372], [10.594, 9.157, 21.658], [5.04, 2.12, 19.557], [8.155, 9.054, 15.724], [1.205, 3.909, 21.37], [6.548, 9.178, 17.024], [7.779, 5.73, 19.398], [10.298, 5.675, 19.377], [3.93, 10.915, 21.174], [2.968, 10.344, 17.264], [2.679, 10.908, 22.759], [2.68, 7.406, 22.753], [7.93, 7.407, 22.761], [4.327, 3.845, 12.241], [3.715, 3.771, 19.022], [5.345, 9.16, 21.655], [3.964, 10.83, 19.039], [3.974, 9.16, 23.125], [9.218, 10.91, 19.114], [8.918, 7.399, 19.014], [5.078, 9.175, 19.61], [7.926, 3.907, 22.758], [2.5, 5.678, 15.298], [9.077, 3.942, 19.042], [8.704, 7.134, 15.276], [1.53, 2.158, 23.185], [5.299, 9.352, 15.447], [3.974, 5.657, 23.123], [10.593, 2.158, 21.658], [1.071, 2.123, 17.186], [6.782, 9.161, 23.186], [6.455, 3.906, 21.367], [5.563, 10.877, 17.713], [10.357, 2.181, 19.462], [2.532, 7.441, 17.444], [6.502, 2.217, 17.815], [3.932, 7.409, 21.169], [7.98, 9.314, 18.616], [6.458, 7.409, 21.371], [5.341, 2.157, 21.658], [1.532, 5.66, 23.183], [7.176, 6.481, 14.269], [9.181, 10.908, 21.174], [7.928, 10.908, 22.757], [10.591, 5.658, 21.658], [9.224, 9.158, 23.131], [6.35, 5.602, 17.805], [1.532, 9.155, 23.184], [3.919, 7.512, 19.066], [1.297, 9.139, 17.9], [5.485, 7.59, 17.76], [10.526, 6.037, 15.745], [4.033, 0.975, 13.861], [7.715, 3.97, 17.57], [9.18, 7.408, 21.175], [1.208, 7.407, 21.364], [6.781, 5.658, 23.182], [4.239, 3.615, 14.821], [2.599, 9.15, 19.406], [5.344, 5.658, 21.653], [6.779, 2.157, 23.184], [3.926, 3.903, 21.17], [3.972, 2.159, 23.133], [5.001, 5.656, 19.443], [9.177, 3.911, 21.173], [10.604, 10.826, 17.525], [6.46, 10.909, 21.365], [4.724, 2.094, 10.855], [9.949, 1.989, 15.614], [1.355, 9.198, 15.702], [2.176, 4.865, 12.034], [2.583, 2.078, 18.666], [9.995, 10.198, 14.834], [2.439, 5.557, 19.096], [5.59, 7.935, 13.682], [5.223, 3.762, 17.712], [2.19, 1.777, 15.586], [1.26, 0.45, 13.515], [4.504, 6.131, 13.175], [1.214, 5.763, 17.444], [2.696, 2.777, 13.502], [7.721, 3.493, 14.715], [6.503, 2.201, 12.312], [6.079, 4.38, 13.641], [2.842, 4.164, 17.082], [7.897, 6.922, 17.177], [3.232, 10.319, 15.136], [1.503, 7.358, 14.331], [9.986, 8.146, 14.123], [7.881, 1.967, 19.189]]}, "notes_on_the_results": {"known_limit": "Where our DFT code holds a lanthanide's 4f shell in the core, it uses pslibrary's PAW files with an added f projector. That projector was set by agreement with VASP, so a repeat in VASP isn't wholly independent. "}, "run_times": ["melt and quench of 2 cells with the learned potential PET-MAD, 64 runs (167 atoms): 2,405 to 5,706 s each on 4 vCPUs (AMD EPYC, Intel Xeon).", "r²SCAN relaxation in our DFT code, 128 runs (167 atoms): 357 to 2,439 s each on 16 vCPUs (AMD EPYC, Intel Xeon).", "HSE06 single point in our DFT code, 4 runs (167 atoms): 671 to 1,507 s each on 16 vCPUs (AMD EPYC, Intel Xeon)."]}